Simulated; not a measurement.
{"formula": "Ba2LaBiO6", "space_group": "C2/m", "property": "point defect", "of": {"defect": "Mn on Bi's site"}, "method": {"name": "HSE06 supercell at one k-point, with the atoms held where r²SCAN left them after a search in PBEsol, and corrected for its size", "program": "VASP 6.6.1, with our DFT code for the band gap and the permittivities, and pydefect 0.10.1 for the correction", "known_error": "Twelve levels of V to Ni in five semiconductors, none an oxide or halide, lay 0.2 eV too near the valence band on average and up to 0.75."}, "notes": ["Charges from +3 to −4 were calculated, in a supercell of 60 atoms whose images lie 10.7 Å apart. There, at one mean-value k-point, away from Γ, VASP relaxed 41 defect structures with PBEsol, and then, with r²SCAN, the best at each charge that the defect held. A relaxation stops, often at its first step in the second functional, once it is predicted to gain under 4 meV more in the first or 8 meV in the second, and that gain is counted. One that runs out of steps may have up to 50 meV left. The size correction (after Kumagai and Oba) uses a static permittivity of 19 to 29 by axis.", "Where Mn has a partly filled d or f shell, its levels are less sure, since its structures and spins are r²SCAN's, and a hybrid too can misplace such a shell.", "Only the nearest neighbours are listed, so longer bonds may be left out.", "The remaining notes are on the crystal's structure and ground state.", "The gap in r²SCAN is typically 20 to 30% too narrow, by our tests."], "caution": "Some of these results are doubtful; see the notes after them.", "values": {"host_band_gap_eV": 3.5, "stable_charges": [3, 2, 1, -1, -4], "transition_levels": [{"charges": "+3/+2", "above_valence_band_eV": 0.39, "below_conduction_band_eV": 3.11}, {"charges": "+2/+1", "above_valence_band_eV": 0.4, "below_conduction_band_eV": 3.09}, {"charges": "+1/-1", "above_valence_band_eV": 1.05, "below_conduction_band_eV": 2.45}, {"charges": "-1/-4", "above_valence_band_eV": 3.06, "below_conduction_band_eV": 0.43}]}, "structure": {"cell": {"a": 10.715, "b": 6.205, "c": 6.27, "beta": 125.11}, "sites": [["Ba", "4i", 0.2475, 0, 0.739], ["La", "2a", 0, 0, 0], ["Bi", "2d", 0, 0.5, 0.5], ["O", "4i", 0.266, 0, 0.1887], ["O", "8j", 0.043, 0.2613, 0.3099]], "relaxed_in": "r²SCAN", "starting_structure": "a calculated one from the Materials Project"}, "ground_state": {"method": "r²SCAN", "program": "our DFT code", "energy_above_hull_meV_per_atom": 0, "magnetic_order": "none"}, "notes_on_the_results": {"notes": ["VASP then ran HSE06 on eight of the defect's structures and on the perfect cell, with the atoms held. Those are the states that were stable in r²SCAN or might become so, and the hybrid hasn't tested any other charge. The valence-band top is the perfect cell's highest level, moved by r²SCAN's step from its k-point to the true top, and the gap of 3.5 eV is HSE06's by our DFT code. These values leave out spin–orbit coupling, which narrows the ground state's gap by 0.03 eV.", "As the Fermi level rises through the gap, the defect's charge goes from +3 to +2, then +1, then −1, then −4. (+3/+2) lies 0.39 eV above the valence-band top and 3.11 eV below the conduction-band bottom. (+2/+1) lies 0.40 eV above the valence-band top and 3.09 eV below the conduction-band bottom. (+1/−1) lies 1.05 eV above the valence-band top and 2.45 eV below the conduction-band bottom. It takes more than one electron at once (negative U), and there the charge 0 lies 0.17 eV higher. (−1/−4) lies 3.06 eV above the valence-band top and 0.43 eV below the conduction-band bottom. It takes more than one electron at once (negative U), and there the charge −2 lies 0.12 eV higher and −3 lies 0.19 eV higher.", "Counting from the valence-band top, the study from r²SCAN's energies, in the same gap, has (+3/+2) at 0.48 eV; (+2/+1) at 0.85 eV; (+1/0) at 1.15 eV; (0/−1) at 1.23 eV; (−1/−4) at 3.12 eV.", "At a charge of +2, with four unpaired electrons and 54% of the atoms' spin on one Mn, it has 6 O at 1.77 to 1.97 Å, where Bi had 6 O at 2.11 Å. At a charge of +1, with five unpaired electrons and 61% of the atoms' spin on one Mn, it has 6 O at 1.88 to 1.96 Å, where Bi had 6 O at 2.11 Å. At a charge of +3, with five unpaired electrons and 42% of the atoms' spin on one Mn, it has 6 O at 1.73 to 1.93 Å, where Bi had 6 O at 2.11 Å. At a charge of −1, with three unpaired electrons and 94% of the atoms' spin on one Mn, it has 6 O at 1.97 Å, where Bi had 6 O at 2.11 Å. At a charge of −4, with four unpaired electrons and 74% of the atoms' spin on one Mn, it has 6 O at 1.95 to 1.98 Å, where Bi had 6 O at 2.11 Å.", "At a charge of +2, HSE06 leaves a force of 0.8 eV/Å, net of any in the perfect cell, on an atom, so that state might gain up to some tenths of an eV by relaxing.", "The charge +2 is stable by only 0.01 eV, which is within this method's error, so it may not be stable at all. In the study in r²SCAN, the last hole at a charge of +3 is bound hardly more deeply, if at all, than one that traps itself in the perfect crystal, which gains 0.56 eV with its self-interaction avoided. So it may belong or pass to the host, and that charge may not be stable. In the study in r²SCAN, the last electron at a charge of −4 is bound hardly more deeply, if at all, than one that traps itself in the perfect crystal, which gains 0.39 eV with its self-interaction avoided. So it may belong or pass to the host, and that charge may not be stable. In such a compound of Bi, HSE06's gap may be too wide as well as too narrow, and the levels' depths err with it."]}, "run_times": {"this_property": ["Our DFT code, r²SCAN single point (10 atoms, 60 k-points): 8 s on 4 vCPUs (AMD EPYC).", "Our DFT code, HSE06 single point with band energies (10 atoms, 60 k-points, bands at 6 k-points): 86 s on 16 vCPUs (AMD EPYC).", "Our DFT code, r²SCAN single point with band energies (10 atoms, 5×5×5 k-mesh, bands at 4 k-points): 12 s on 4 vCPUs (AMD EPYC).", "Our DFT code, r²SCAN DFPT Γ-point phonons, permittivity and Born charges with their ground state (10 atoms, 96 k-points, further k-points of its own for the field's response): 30 s on 16 vCPUs (AMD EPYC).", "pydefect, finite-size charge corrections, 53 runs: 2 to 3 s each on 4 vCPUs, summing to 1.9 min.", "Its runs, timed or not, include those on the perfect crystal, and the semilocal search for the defect's structures."]}}